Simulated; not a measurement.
{"series": "Core levels of the products of the adsorption of AcOH on the bare nonpolar faces of hexagonal semiconductors", "what_changes": "the compound", "about": "These values are gathered from the members' own records, and the series may have further members that aren't given here. A pair of members is compared in the methods that have both. The methods disagree on it if two put it in opposite orders, each by more than any stated margin, and it's otherwise too close to tell if one is within that margin. Signs are counted likewise. A percentage is null where the mean size is within the margin. Agreement between methods doesn't show that they're right.", "quantities": [{"quantity": "O 1s binding energy from the clean face's vacuum level, in eV", "methods_and_checks": ["Plane-wave PAW DFT in VASP 6.6.1, as the difference of total energies with and without a core hole, corrected on a surface for the hole's periodic images. Each functional takes the same structure, which r²SCAN+rVV10 in our DFT code relaxed, mostly from a learned potential's proposal. Each element's binding energies are tied to one measured line, so the functionals' agreement on their size shows little, and it's their changes between members that test them. The runs have a frozen core, and on our test molecules r²SCAN's 2p shifts of Al, Si, P and S were on average 6 to 7% larger than all-electron PySCF's, by up to 0.6 eV, and some metals' were off by as large a share or more. A small shift whose initial- and final-state parts nearly cancel can be off by a larger one. A member with unlike atoms of an element gives the sort that its note names. Unless the quantity names an element, that atom can be of another element from one member to the next, as the one that binds comes first. Outside metals each face has its own zero, its vacuum level, so a change of binding energy between faces includes that of their potentials, and spectra wouldn't show it as it stands. Members can differ in their site and coverage, and their own records have the known errors."], "members": [{"member": "bare 4H-SiC(11-20)", "note": "1s of O in C2H3O2, bonded to C, and to Si of the surface", "r²SCAN": 536.59, "HSE06": 536.54, "PBEsol": 536.71}, {"member": "bare AlN(10-10)", "note": "1s of O in C2H3O2, bonded to C, and to Al of the surface; its sort is unchecked against measurements", "r²SCAN": 537.91, "HSE06": 537.86, "PBEsol": 537.93}, {"member": "bare GaN(10-10)", "note": "1s of O in C2H3O2, bonded to C, and to Ga of the surface; its sort is unchecked against measurements", "r²SCAN": 537.53, "HSE06": 537.46, "PBEsol": 537.57}, {"member": "bare wurtzite ZnO(10-10)", "note": "1s of O in C2H3O2, bonded to C, and to Zn of the surface", "r²SCAN": 537.0, "HSE06": 536.96, "PBEsol": 537.05}], "agreement": {"margin": 0.1, "all methods": {"on_each_member's_sign": {"agree": 4, "disagree": 0}, "on_each_pair's_order": {"agree": 6, "disagree": 0}}, "HSE06 against r²SCAN": {"on_each_member's_sign": {"agree": 4, "disagree": 0}, "on_each_pair's_order": {"agree": 6, "disagree": 0}, "mean_difference": -0.0525, "mean_absolute_difference_as_percent_of_the_mean_size": 0.0, "mean_absolute_difference_in_changes_between_members_as_percent_of_their_mean_size": 2.0}, "PBEsol against r²SCAN": {"on_each_member's_sign": {"agree": 4, "disagree": 0}, "on_each_pair's_order": {"agree": 6, "disagree": 0}, "mean_difference": 0.0575, "mean_absolute_difference_as_percent_of_the_mean_size": 0.0, "mean_absolute_difference_in_changes_between_members_as_percent_of_their_mean_size": 6.9}}}, {"quantity": "shift from free AcOH's O bonded to C, in eV", "methods_and_checks": ["Plane-wave PAW DFT in VASP 6.6.1, as the difference of total energies with and without a core hole, corrected on a surface for the hole's periodic images. Each functional takes the same structure, which r²SCAN+rVV10 in our DFT code relaxed, mostly from a learned potential's proposal. Each element's binding energies are tied to one measured line, so the functionals' agreement on their size shows little, and it's their changes between members that test them. The runs have a frozen core, and on our test molecules r²SCAN's 2p shifts of Al, Si, P and S were on average 6 to 7% larger than all-electron PySCF's, by up to 0.6 eV, and some metals' were off by as large a share or more. A small shift whose initial- and final-state parts nearly cancel can be off by a larger one. A member with unlike atoms of an element gives the sort that its note names. Unless the quantity names an element, that atom can be of another element from one member to the next, as the one that binds comes first. Outside metals each face has its own zero, its vacuum level, so a change of binding energy between faces includes that of their potentials, and spectra wouldn't show it as it stands. Members can differ in their site and coverage, and their own records have the known errors."], "members": [{"member": "bare 4H-SiC(11-20)", "note": "1s of O in C2H3O2, bonded to C, and to Si of the surface; counted from free AcOH's O bonded to C", "HSE06": -1.66, "PBEsol": -1.55}, {"member": "bare AlN(10-10)", "note": "1s of O in C2H3O2, bonded to C, and to Al of the surface; counted from free AcOH's O bonded to C; its sort is unchecked against measurements", "r²SCAN": -0.28, "HSE06": -0.34, "PBEsol": -0.33}, {"member": "bare GaN(10-10)", "note": "1s of O in C2H3O2, bonded to C, and to Ga of the surface; counted from free AcOH's O bonded to C; its sort is unchecked against measurements", "r²SCAN": -0.66, "HSE06": -0.73, "PBEsol": -0.69}, {"member": "bare wurtzite ZnO(10-10)", "note": "1s of O in C2H3O2, bonded to C, and to Zn of the surface; counted from free AcOH's O bonded to C", "r²SCAN": -1.19, "PBEsol": -1.21}]}, {"quantity": "C 1s binding energy from the clean face's vacuum level, in eV", "methods_and_checks": ["Plane-wave PAW DFT in VASP 6.6.1, as the difference of total energies with and without a core hole, corrected on a surface for the hole's periodic images. Each functional takes the same structure, which r²SCAN+rVV10 in our DFT code relaxed, mostly from a learned potential's proposal. Each element's binding energies are tied to one measured line, so the functionals' agreement on their size shows little, and it's their changes between members that test them. The runs have a frozen core, and on our test molecules r²SCAN's 2p shifts of Al, Si, P and S were on average 6 to 7% larger than all-electron PySCF's, by up to 0.6 eV, and some metals' were off by as large a share or more. A small shift whose initial- and final-state parts nearly cancel can be off by a larger one. A member with unlike atoms of an element gives the sort that its note names. Unless the quantity names an element, that atom can be of another element from one member to the next, as the one that binds comes first. Outside metals each face has its own zero, its vacuum level, so a change of binding energy between faces includes that of their potentials, and spectra wouldn't show it as it stands. Members can differ in their site and coverage, and their own records have the known errors."], "members": [{"member": "bare 4H-SiC(11-20)", "note": "1s of C in C2H3O2, bonded to 2 O and C, and to C of the surface", "r²SCAN": 293.41, "HSE06": 293.53, "PBEsol": 293.41}, {"member": "bare AlN(10-10)", "note": "1s of C in C2H3O2, bonded to 2 O and C; its own record has a doubt; its sort is unchecked against measurements. Its energy was slow to settle, probably as electrons drifted into a level that the hole pulls down, so every functional's value may include some or all of that transfer. Its values, but for PBEsol's, are from a second start, which stops sooner, with less transfer of electrons, and where a transfer is real the first may be the better.", "HSE06": 294.34, "PBEsol": 293.78}, {"member": "bare GaN(10-10)", "note": "1s of C in C2H3O2, bonded to 2 O and C; its own record has a doubt; its sort is unchecked against measurements. Its energy was slow to settle, probably as electrons drifted into a level that the hole pulls down, so every functional's value may include some or all of that transfer.", "r²SCAN": 293.63, "PBEsol": 293.61}, {"member": "bare wurtzite ZnO(10-10)", "note": "1s of C in C2H3O2, bonded to 2 O and C; its own record has a doubt. Its energy was slow to settle, probably as electrons drifted into a level that the hole pulls down, so every functional's value may include some or all of that transfer.", "r²SCAN": 293.57, "HSE06": 293.94, "PBEsol": 293.45}]}, {"quantity": "shift from free AcOH's C bonded to 2 O and C, in eV", "methods_and_checks": ["Plane-wave PAW DFT in VASP 6.6.1, as the difference of total energies with and without a core hole, corrected on a surface for the hole's periodic images. Each functional takes the same structure, which r²SCAN+rVV10 in our DFT code relaxed, mostly from a learned potential's proposal. Each element's binding energies are tied to one measured line, so the functionals' agreement on their size shows little, and it's their changes between members that test them. The runs have a frozen core, and on our test molecules r²SCAN's 2p shifts of Al, Si, P and S were on average 6 to 7% larger than all-electron PySCF's, by up to 0.6 eV, and some metals' were off by as large a share or more. A small shift whose initial- and final-state parts nearly cancel can be off by a larger one. A member with unlike atoms of an element gives the sort that its note names. Unless the quantity names an element, that atom can be of another element from one member to the next, as the one that binds comes first. Outside metals each face has its own zero, its vacuum level, so a change of binding energy between faces includes that of their potentials, and spectra wouldn't show it as it stands. Members can differ in their site and coverage, and their own records have the known errors."], "members": [{"member": "bare 4H-SiC(11-20)", "note": "1s of C in C2H3O2, bonded to 2 O and C, and to C of the surface; counted from free AcOH's C bonded to 2 O and C", "r²SCAN": -1.85, "HSE06": -1.95, "PBEsol": -1.75}, {"member": "bare AlN(10-10)", "note": "1s of C in C2H3O2, bonded to 2 O and C; counted from free AcOH's C bonded to 2 O and C; its own record has a doubt; its sort is unchecked against measurements. Its energy was slow to settle, probably as electrons drifted into a level that the hole pulls down, so every functional's value may include some or all of that transfer. Its values, but for PBEsol's, are from a second start, which stops sooner, with less transfer of electrons, and where a transfer is real the first may be the better.", "HSE06": -1.14, "PBEsol": -1.38}, {"member": "bare GaN(10-10)", "note": "1s of C in C2H3O2, bonded to 2 O and C; counted from free AcOH's C bonded to 2 O and C; its own record has a doubt; its sort is unchecked against measurements. Its energy was slow to settle, probably as electrons drifted into a level that the hole pulls down, so every functional's value may include some or all of that transfer.", "r²SCAN": -1.63, "HSE06": -1.46, "PBEsol": -1.56}, {"member": "bare wurtzite ZnO(10-10)", "note": "1s of C in C2H3O2, bonded to 2 O and C; counted from free AcOH's C bonded to 2 O and C; its own record has a doubt. Its energy was slow to settle, probably as electrons drifted into a level that the hole pulls down, so every functional's value may include some or all of that transfer.", "r²SCAN": -1.68, "HSE06": -1.54, "PBEsol": -1.71}]}, {"quantity": "shift from free AcOH's C bonded to 3 H and C, in eV", "methods_and_checks": ["Plane-wave PAW DFT in VASP 6.6.1, as the difference of total energies with and without a core hole, corrected on a surface for the hole's periodic images. Each functional takes the same structure, which r²SCAN+rVV10 in our DFT code relaxed, mostly from a learned potential's proposal. Each element's binding energies are tied to one measured line, so the functionals' agreement on their size shows little, and it's their changes between members that test them. The runs have a frozen core, and on our test molecules r²SCAN's 2p shifts of Al, Si, P and S were on average 6 to 7% larger than all-electron PySCF's, by up to 0.6 eV, and some metals' were off by as large a share or more. A small shift whose initial- and final-state parts nearly cancel can be off by a larger one. A member with unlike atoms of an element gives the sort that its note names. Unless the quantity names an element, that atom can be of another element from one member to the next, as the one that binds comes first. Outside metals each face has its own zero, its vacuum level, so a change of binding energy between faces includes that of their potentials, and spectra wouldn't show it as it stands. Members can differ in their site and coverage, and their own records have the known errors."], "members": [{"member": "bare 4H-SiC(11-20)", "note": "1s of C in C2H3O2, bonded to 3 H and C; counted from free AcOH's C bonded to 3 H and C", "r²SCAN": -1.8, "HSE06": -1.83, "PBEsol": -1.77}, {"member": "bare AlN(10-10)", "note": "1s of C in C2H3O2, bonded to 3 H and C; counted from free AcOH's C bonded to 3 H and C; its sort is unchecked against measurements", "r²SCAN": -0.69, "HSE06": -0.67, "PBEsol": -0.73}, {"member": "bare GaN(10-10)", "note": "1s of C in C2H3O2, bonded to 3 H and C; counted from free AcOH's C bonded to 3 H and C; its sort is unchecked against measurements", "r²SCAN": -0.91, "HSE06": -0.92, "PBEsol": -0.93}, {"member": "bare wurtzite ZnO(10-10)", "note": "1s of C in C2H3O2, bonded to 3 H and C; counted from free AcOH's C bonded to 3 H and C", "r²SCAN": -1.19, "HSE06": -1.16, "PBEsol": -1.21}], "agreement": {"margin": 0.1, "all methods": {"on_each_member's_sign": {"agree": 4, "disagree": 0}, "on_each_pair's_order": {"agree": 6, "disagree": 0}}, "HSE06 against r²SCAN": {"on_each_member's_sign": {"agree": 4, "disagree": 0}, "on_each_pair's_order": {"agree": 6, "disagree": 0}, "mean_difference": 0.0025, "mean_absolute_difference_as_percent_of_the_mean_size": 2.0, "mean_absolute_difference_in_changes_between_members_as_percent_of_their_mean_size": 5.8}, "PBEsol against r²SCAN": {"on_each_member's_sign": {"agree": 4, "disagree": 0}, "on_each_pair's_order": {"agree": 6, "disagree": 0}, "mean_difference": -0.0125, "mean_absolute_difference_as_percent_of_the_mean_size": 2.4, "mean_absolute_difference_in_changes_between_members_as_percent_of_their_mean_size": 5.8}}}, {"quantity": "shift from the substrate's own line, of a surface atom that the species has changed, in eV", "methods_and_checks": ["Plane-wave PAW DFT in VASP 6.6.1, as the difference of total energies with and without a core hole, corrected on a surface for the hole's periodic images. Each functional takes the same structure, which r²SCAN+rVV10 in our DFT code relaxed, mostly from a learned potential's proposal. Each element's binding energies are tied to one measured line, so the functionals' agreement on their size shows little, and it's their changes between members that test them. The runs have a frozen core, and on our test molecules r²SCAN's 2p shifts of Al, Si, P and S were on average 6 to 7% larger than all-electron PySCF's, by up to 0.6 eV, and some metals' were off by as large a share or more. A small shift whose initial- and final-state parts nearly cancel can be off by a larger one. A member with unlike atoms of an element gives the sort that its note names. Unless the quantity names an element, that atom can be of another element from one member to the next, as the one that binds comes first. Outside metals each face has its own zero, its vacuum level, so a change of binding energy between faces includes that of their potentials, and spectra wouldn't show it as it stands. Members can differ in their site and coverage, and their own records have the known errors."], "members": [{"member": "bare 4H-SiC(11-20)", "note": "2p3/2 of surface Si bonded to 3 C, and to O of the species", "r²SCAN": 0.03, "HSE06": 0.01, "PBEsol": -0.01}, {"member": "bare AlN(10-10)", "note": "2p3/2 of surface Al bonded to 3 N, and to O of the species; the mean of 1 at 0.42 and 1 at 1.07 in r²SCAN; its sort is unchecked against measurements", "r²SCAN": 0.75, "HSE06": 0.78, "PBEsol": 0.71}, {"member": "bare GaN(10-10)", "note": "2p3/2 of surface Ga bonded to 3 N, and to O of the species; the mean of 1 at 0.30 and 1 at 0.85 in r²SCAN; its sort is unchecked against measurements", "r²SCAN": 0.57, "HSE06": 0.61, "PBEsol": 0.54}, {"member": "bare wurtzite ZnO(10-10)", "note": "2p3/2 of surface Zn bonded to 3 O, and to O of the species; the mean of 1 at -0.02 and 1 at 0.58 in r²SCAN", "r²SCAN": 0.28, "HSE06": 0.29, "PBEsol": 0.3}], "agreement": {"margin": 0.1, "all methods": {"on_each_member's_sign": {"agree": 3, "disagree": 0, "too_close_to_tell": 1}, "on_each_pair's_order": {"agree": 6, "disagree": 0}}, "HSE06 against r²SCAN": {"on_each_member's_sign": {"agree": 3, "disagree": 0, "too_close_to_tell": 1}, "on_each_pair's_order": {"agree": 6, "disagree": 0}, "mean_difference": 0.015, "mean_absolute_difference_as_percent_of_the_mean_size": 6.1, "mean_absolute_difference_in_changes_between_members_as_percent_of_their_mean_size": 8.2}, "PBEsol against r²SCAN": {"on_each_member's_sign": {"agree": 3, "disagree": 0, "too_close_to_tell": 1}, "on_each_pair's_order": {"agree": 6, "disagree": 0}, "mean_difference": -0.0225, "mean_absolute_difference_as_percent_of_the_mean_size": 8.0, "mean_absolute_difference_in_changes_between_members_as_percent_of_their_mean_size": 7.8}}}]}